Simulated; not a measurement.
{"formula": "In2Si2O7", "space_group": "C2/m", "property": "vacancy", "of": {"defect": "In vacancy", "charge": 0}, "method": {"name": "r²SCAN supercell, relaxed in a fixed cell", "program": "dft", "known_error": "In 25 pure metals the vacancy's energy was 0.3 eV from the measured one on average and up to 1.1 eV off, and five vacancies other than O's in compounds with a gap were 0.2 to 1.1 eV too low; no alloy or metallic compound was checked, and of magnetic compounds only two oxides, whose O vacancies were 0.3 and 0.9 eV too high."}, "notes": ["Those differ slightly, which adds to the error of any difference between the runs, and can by itself fail a check.", "It is in a supercell of 88 atoms that repeats every 10.3 Å.", "In the compound the chemical potential of In is at most its element's, and wherever it is lower, the vacancy costs less by as much.", "Only the neutral defect was calculated, though in a crystal with a gap a charged one may cost less.", "The remaining notes are on the crystal's structure and ground state.", "The gap in r²SCAN is typically 20 to 30% too narrow, by our tests."], "caution": "Some of these results are doubtful; see the notes after them.", "values": {"formation_energy_with_its_atom_put_in_its_element_eV": 10.68, "the_same_with_no_atom_moved_eV": 11.58, "element_as": "tetragonal In (space group I4/mmm)", "change_of_net_moment_muB": 3.0}, "structure": {"cell": {"a": 6.65, "b": 8.634, "c": 4.711, "beta": 102.82}, "sites": [["In", "4g", 0, 0.3078, 0], ["Si", "4i", 0.2201, 0, 0.4101], ["O", "2c", 0, 0, 0.5], ["O", "4i", 0.3897, 0, 0.7171], ["O", "8j", 0.2348, 0.1557, 0.2186]], "relaxed_in": "r²SCAN", "starting_structure": "a measured one from the Crystallography Open Database"}, "ground_state": {"method": "r²SCAN", "program": "dft", "energy_above_hull_meV_per_atom": 0, "magnetic_order": "none"}, "notes_on_the_results": {"notes": ["Relaxing moves the nearest atoms: 6 O by 0.07 to 0.39 Å outwards. The distances that shorten by 0.4 Å or more, to under 3.6 Å, are 2 In–O from 3.55 to 3.03 Å and 2 O–O from 3.56 to 3.13 Å.", "The crystal's gap in r²SCAN is 3.63 eV, and the vacancy leaves 1.0 electrons in it, about 0.5 eV above the valence band, and 1.0 empty states in it, about 0.6 eV above the valence band, and 2.0 empty states in it, about 1.0 eV above the valence band. Further filled levels lie up to about 0.2 eV above the valence band.", "Many real oxides, nitrides and halides trap a hole on one or two anions beside a cation's vacancy, and a functional without exact exchange tends to spread it. So such a vacancy's empty levels may lie much deeper in the gap, and nothing here shows that it is a shallow acceptor.", "A learned potential (PET-OMat) gave DFT its first guess. It also pushed the atoms around this vacancy to look for other minima, and the lowest that it reached in that way led DFT to a higher form. From the undistorted crystal, DFT reached the same energy. Four further starting structures for DFT had a new bond between two of the vacancy's anions. Those gave no clearly lower form. Also relaxed: the same site from a pushed guess, 0.30 eV higher (its largest move is O's 1.14 Å, its shortest new contact is O–O at 1.48 Å and its highest filled level lies about 0.6 eV above the valence band); the same site from a starting structure with bonded anions, 1.09 eV higher (its largest move is O's 1.25 Å, its shortest new contact is O–O at 1.51 Å and its highest filled level lies about 0.4 eV above the valence band)."]}, "run_times": {"this_property": ["The learned potential PET-OMat, relaxations of a supercell with a vacancy (87 atoms, 1 defect position): 81 s on 16 vCPUs (Intel Xeon).", "r²SCAN relaxation in a fixed cell, 15 runs (9 k-points): from 43 s (88 atoms, 6 steps) to 3.1 min (87 atoms, spin-polarised, 12 steps) on 16 vCPUs, summing to 27 min.", "r²SCAN single point, 17 runs (87 atoms, spin-polarised): from 47 s to 92 s (both of those: 9 k-points) on 16 vCPUs, summing to 19 min.", "r²SCAN single point, 2 runs (11 atoms): 7 s (72 k-points) and 9 s (128 k-points) on 4 vCPUs (AMD EPYC).", "r²SCAN single point, 8 runs (87 atoms, 9 k-points, spin-polarised): 2.7 to 3.8 min each on 16 vCPUs (AMD EPYC), summing to 26 min.", "Together these used 20 vCPU-hours.", "Its runs, timed or not, include those on the perfect crystal, but not any shared ones behind its element's energy."]}}